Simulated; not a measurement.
{"formula": "Y5Sn2Bi2", "space_group": "Cmce", "property": "Mössbauer parameters", "of": {"nucleus": "119Sn"}, "method": {"name": "r²SCAN+rVV10", "program": "dft", "known_error": "In our tests its isomer shifts missed 27 measured ones by 0.12 mm/s on average, and its splittings were typically a quarter off, and too large for tin(II)."}, "notes": ["The parameters are for atoms at rest. Velocities are for the γ ray of 23.87 keV. The splitting has the sign of eQVzz, for the excited level's tabulated quadrupole moment Q of −132 mb (Stone, IAEA, INDC(NDS)-0833, 2021).", "The hyperfine field rests on the calculated magnetic order, leaves out its orbital and dipolar parts, and isn't given as a value. At Sb in Pd₂MnSb it was 15% too large (Phys. Rev. C 13, OSTI 7362589).", "The isomer shift is against CaSnO₃ or SnO₂, from the density at the nucleus by a straight line that is fitted to the measured shifts of 27 sites. How well it ranks similar crystals hasn't been tested.", "Spin–orbit coupling is left out, which can move the gradients at and beside Sn and Bi. In our tests it moved some heavy elements' by next to nothing, and Bi's in Bi₂Se₃ by over half.", "The gradients are those of the magnetic state, whose order, uneven filling of the orbitals or slight distortion can give a site a gradient or an asymmetry that the structure's symmetry forbids."], "caution": "The crystal's structure or ground state is in some doubt; see the notes after the results.", "values": {"sites": {"Sn": {"isomer_shift_mm_per_s": 1.78, "quadrupole_splitting_mm_per_s": -0.81, "Vzz_1e21_V_per_m2": 9.71, "asymmetry": 0.06, "Vzz_axis": "towards a neighbouring Sn", "contact_hyperfine_field_T": null}}}, "structure": {"cell": {"a": 15.496, "b": 8.191, "c": 8.211}, "sites": [["Y", "4a", 0, 0, 0], ["Y", "16g", 0.132, 0.1642, 0.3366], ["Sn", "8f", 0, 0.1378, 0.6371], ["Bi", "8d", 0.2039, 0, 0]], "relaxed_in": "r²SCAN+rVV10", "starting_structure": "a calculated one from the Open Quantum Materials Database"}, "ground_state": {"method": "r²SCAN+rVV10", "program": "dft", "energy_above_hull_meV_per_atom": 7, "magnetic_order": "ferromagnetic", "kind_of_order_is_decided_in_this_method": false}, "notes_on_the_results": {"notes": ["At Sn the calculation gives a contact hyperfine field of −7.3 T, counted as positive along the crystal's net spin moment.", "By Löwdin's projections, Sn's valence shell holds 1.33 s and 3.27 p electrons, of which the p orbital along the axis of Vzz holds 0.97 electrons, and the two across it 1.15 each on average. These counts move charge from anions to cations, so they compare only between sites with like neighbours, and to about 0.03 electron. In our tests an imbalance of under 0.2 electron followed the gradient poorly. In a few test crystals an s electron was worth about +3.6 mm/s of shift, and a p electron −0.4.", "The remaining notes are on the crystal's structure and ground state.", "The magnetic order is undecided, since the lowest states are too close to rank with confidence. DFT often gives a metal weak moments that the real one lacks, so this one's may not be real."]}, "run_times": {"this_property": ["r²SCAN+rVV10 single point with electric field gradients, 2 runs (18 atoms, spin-polarised): 90 s (200 k-points) and 2.2 min (448 k-points) on 16 vCPUs (AMD EPYC).", "r²SCAN+rVV10 single point (18 atoms, 200 k-points, spin-polarised): 1.7 min on 16 vCPUs (AMD EPYC).", "Together these used 86 vCPU-minutes."]}}